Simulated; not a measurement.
{"formula": "ScPd14In", "space_group": "P4/mmm", "property": "electric field gradients and quadrupole couplings", "method": {"name": "r²SCAN", "program": "our DFT code", "known_error": "In our tests on 74 crystals, 83 quadrupole couplings of various elements lay typically 10% from the measured ones, and within 25% four times in five, though small ones can be far off."}, "notes": ["The gradients are for atoms at rest. Vzz is the tensor's principal value of largest size. A coupling is the size of eQVzz/h, for the isotope's tabulated quadrupole moment Q (Stone, IAEA, INDC(NDS)-0833, 2021). A site's number counts its element's sites in the structure's order.", "Spin–orbit coupling is left out, which can move the gradients at and beside In. In our tests it moved some heavy elements' by next to nothing, and Bi's in Bi₂Se₃ by over half."], "caution": "Some of these results are doubtful; see the notes after them.", "structure": {"cell": {"a": 5.588, "c": 7.877}, "sites": [["Sc", "1a", 0, 0, 0], ["Pd", "1b", 0, 0, 0.5], ["Pd", "1d", 0.5, 0.5, 0.5], ["Pd", "2e", 0, 0.5, 0.5], ["Pd", "2f", 0, 0.5, 0], ["Pd", "8r", 0.2486, 0.2486, 0.251], ["In", "1c", 0.5, 0.5, 0]], "relaxed_in": "r²SCAN", "starting_structure": "a calculated one from the Alexandria database"}, "values": {"sites": {"Sc": {"Vzz_1e21_V_per_m2": -0.75, "asymmetry": 0.0, "isotope": "45Sc", "quadrupole_coupling_size_MHz": 3.97, "highest_NQR_line_MHz": 0.851}, "Pd1": {"Vzz_1e21_V_per_m2": -2.63, "asymmetry": 0.0, "isotope": "105Pd", "quadrupole_coupling_size_MHz": 42.0, "highest_NQR_line_MHz": 12.6}, "Pd2": {"Vzz_1e21_V_per_m2": -4.12, "asymmetry": 0.0, "isotope": "105Pd", "quadrupole_coupling_size_MHz": 65.8, "highest_NQR_line_MHz": 19.7}, "Pd3": {"Vzz_1e21_V_per_m2": null}, "Pd4": {"Vzz_1e21_V_per_m2": 6.07, "asymmetry": 0.85, "isotope": "105Pd", "quadrupole_coupling_size_MHz": 96.9, "highest_NQR_line_MHz": 26.3}, "Pd5": {"Vzz_1e21_V_per_m2": 2.26, "asymmetry": 0.8, "isotope": "105Pd", "quadrupole_coupling_size_MHz": 36.0, "highest_NQR_line_MHz": 9.84}, "In": {"Vzz_1e21_V_per_m2": -0.4, "asymmetry": 0.0, "Vzz_axis": "along c", "isotope": "115In", "quadrupole_coupling_size_MHz": 7.52, "highest_NQR_line_MHz": 1.25}}}, "ground_state": {"method": "r²SCAN", "program": "our DFT code", "energy_above_hull_meV_per_atom": 19, "magnetic_order": "none"}, "notes_on_the_results": {"notes": ["In 10²¹ V/m², Vzz comes out as −0.38 (asymmetry 0.16) at Pd3. That isn't given as a value, since it changes much with the k-points.", "By Löwdin's projections, In's p orbital along the axis of Vzz holds 0.72 electrons, and the two across it 0.71 each on average. These counts move charge from anions to cations, so they compare only between sites with like neighbours, and to about 0.03 electron. In our tests an imbalance of under 0.2 electron followed the gradient poorly.", "The gradient at Pd1, Pd2, Pd4 and Pd5 is what is left of large parts that cancel. In our repeats of gradients over 0.3 × 10²¹ V/m² that passed our other checks, our DFT code's and VASP's sizes differed by over a quarter at 3 of 36 sites of Pd and 12 of 55 of Pt.", "At Sc, Pd1, Pd2, Pd4 and Pd5, a coarser mesh of k-points may change the gradient by up to a quarter, or by 0.04 × 10²¹ V/m² where it is small.", "Where the asymmetry is near 1, Vzz's sign and axis say little."]}, "run_times": {"this_property": ["Our DFT code, r²SCAN single point with electric field gradients (16 atoms, 768 k-points): 14 s on 16 vCPUs (AMD EPYC).", "Our DFT code, r²SCAN single point with electric field gradients (16 atoms, 392 k-points): 75 s on 4 vCPUs (Intel Xeon).", "Our DFT code, r²SCAN single point (16 atoms, 864 k-points): 60 s on 16 vCPUs (Intel Xeon).", "Together these used 25 vCPU-minutes."]}}